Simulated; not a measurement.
{"formula": "Ba2Ni3O8", "space_group": "C2/m", "property": "phonon spectrum", "method": {"name": "harmonic phonons by finite displacements in r²SCAN+U", "program": "The DFT code for the forces and phonopy 4.13 for the interpolation, with our own scripts for the force constants and sums", "known_error": "In our tests of r²SCAN on insulators without moments, the highest optical frequency at Γ, without any longitudinal shift, was typically 1.3% from the measured one (91 crystals) and the entropy at 298 K 1.2% (62), with nine in ten within about 6 and 4%, but one soft polar mode was 30% too low."}, "notes": ["The force constants are from frozen waves at 6 distinct wavevectors, on a superlattice that is at least 10 Å across.", "The LO–TO splitting is from Born charges and ε∞ found by perturbation theory with r²SCAN+U.", "The optical frequencies at Γ are without the shift of the longitudinal modes.", "The sums over the modes are given whether or not the crystal survives to each temperature, and leave out anharmonicity and thermal expansion.", "An instability between the calculated wavevectors could be missed, as could a weak one to a uniform strain.", "The Debye temperature is that of a Debye spectrum with the same mean frequency, and can lie far from the usual one, which rests on the sound waves.", "The dispersion's lines are in the reciprocal axes of the conventional cell, and run from Γ up to the wave that doubles the primitive cell. A point with * is interpolated, which is least sure for the lowest branches, and can make a real mode imaginary. At ζ = 0 the longitudinal modes have their shift for that direction.", "Wavevectors q are in the reciprocal axes of the conventional cell.", "The remaining notes are on the crystal's structure and ground state.", "In a compound of low-spin Fe, Co or Ni without moments, the gap in r²SCAN+U can be too wide as well as too narrow."], "structure": {"cell": {"a": 12.28, "b": 5.832, "c": 5.016, "beta": 108.85}, "sites": [["Ba", "4i", 0.2802, 0, 0.8191], ["Ni", "2a", 0, 0, 0], ["Ni", "4h", 0, 0.2501, 0.5], ["O", "4i", 0.0833, 0, 0.3925], ["O", "4i", 0.4099, 0, 0.5285], ["O", "8j", 0.0841, 0.2208, 0.8802]], "relaxed_in": "r²SCAN+U (U = 2.4 eV on Ni)", "starting_structure": "a guess, made by putting other elements into a known structure and scaling its cell"}, "values": {"has_imaginary_modes": false, "highest_frequency_cm-1": 690, "optical_frequencies_at_gamma_cm-1": [108, 109, 110, 115, 116, 159, 197, 241, 258, 259, 282, 309, 319, 336, 359, 400, 402, 408, 412, 437, 448, 449, 498, 510, 526, 535, 536, 545, 571, 572, 573, 599, 608, 618, 647, 659], "highest_longitudinal_frequency_at_gamma_cm-1": 689, "frequencies_at_zone_boundary_cm-1": {"q = (1, 0, 0)": [54, 67, 67, 90, 105, 112, 133, 154, 159, 187, 246, 253, 258, 283, 307, 314, 338, 363, 400, 403, 407, 414, 438, 446, 451, 498, 511, 520, 534, 545, 552, 566, 572, 577, 599, 609, 611, 656, 690], "q = (1/2, 1/2, 1/2)": [61, 67, 102, 107, 108, 110, 125, 184, 186, 202, 205, 231, 254, 280, 287, 299, 314, 352, 380, 384, 403, 438, 452, 455, 462, 510, 524, 529, 531, 546, 572, 579, 581, 594, 605, 612, 619, 631, 647], "q = (1, 0, 1/2)": [70, 73, 79, 92, 105, 116, 139, 152, 171, 189, 226, 234, 251, 291, 294, 297, 330, 362, 382, 391, 396, 416, 430, 453, 473, 495, 498, 531, 535, 542, 572, 582, 588, 590, 612, 620, 633, 639, 651], "q = (1/2, 1/2, 0)": [71, 73, 80, 98, 108, 113, 114, 121, 180, 203, 224, 248, 250, 285, 288, 340, 341, 369, 370, 373, 413, 422, 446, 449, 484, 497, 532, 533, 535, 542, 560, 569, 572, 590, 607, 617, 626, 638, 647], "q = (0, 0, 1/2)": [78, 97, 103, 106, 108, 124, 131, 139, 157, 189, 225, 235, 252, 290, 292, 298, 326, 365, 379, 395, 396, 417, 429, 455, 472, 495, 499, 530, 533, 547, 573, 580, 589, 594, 607, 622, 624, 632, 641]}, "dispersion_cm-1": {"(ζ, 0, 0)": {"ζ = 0": [0, 0, 0, 108, 109, 110, 115, 116, 197, 198, 258, 259, 261, 282, 309, 321, 336, 359, 402, 402, 408, 412, 437, 449, 449, 498, 510, 526, 535, 536, 545, 571, 573, 573, 599, 608, 618, 659, 686], "ζ = 1/2*": [28, 41, 84, 90, 104, 110, 115, 124, 191, 192, 252, 256, 259, 283, 308, 317, 337, 361, 401, 402, 408, 413, 437, 447, 450, 498, 510, 522, 534, 541, 548, 570, 571, 576, 599, 609, 614, 657, 688], "ζ = 1": [54, 67, 67, 90, 105, 112, 133, 154, 159, 187, 246, 253, 258, 283, 307, 314, 338, 363, 400, 403, 407, 414, 438, 446, 451, 498, 511, 520, 534, 545, 552, 566, 572, 577, 599, 609, 611, 656, 690]}, "(0, ζ, 0)": {"ζ = 0": [0, 0, 0, 108, 110, 115, 116, 125, 159, 197, 241, 258, 259, 284, 309, 319, 342, 359, 400, 402, 408, 412, 448, 449, 462, 498, 526, 535, 536, 545, 551, 571, 572, 573, 608, 618, 636, 647, 659], "ζ = 1/2*": [60, 75, 94, 102, 104, 105, 117, 119, 182, 202, 224, 248, 250, 285, 288, 340, 341, 369, 370, 373, 413, 422, 447, 449, 483, 497, 530, 534, 535, 542, 560, 569, 573, 591, 607, 614, 633, 640, 641], "ζ = 1": [54, 67, 67, 90, 105, 112, 133, 154, 159, 187, 246, 253, 258, 283, 307, 314, 338, 363, 400, 403, 407, 414, 438, 446, 451, 498, 511, 520, 534, 545, 552, 566, 572, 577, 599, 609, 611, 656, 690]}, "(0, 0, ζ)": {"ζ = 0": [0, 0, 0, 108, 109, 110, 115, 124, 162, 197, 244, 258, 259, 282, 309, 320, 336, 359, 400, 403, 408, 412, 437, 449, 451, 498, 510, 535, 536, 545, 561, 571, 573, 599, 605, 608, 618, 659, 671], "ζ = 1/4*": [51, 55, 86, 100, 104, 112, 124, 144, 160, 206, 212, 239, 274, 280, 285, 308, 357, 364, 374, 396, 404, 416, 440, 444, 462, 497, 508, 528, 540, 552, 565, 569, 583, 598, 611, 613, 614, 649, 657], "ζ = 1/2": [78, 97, 103, 106, 108, 124, 131, 139, 157, 189, 225, 235, 252, 290, 292, 298, 326, 365, 379, 395, 396, 417, 429, 455, 472, 495, 499, 530, 533, 547, 573, 580, 589, 594, 607, 622, 624, 632, 641]}}, "density_of_states": {"bin_width_cm-1": 40, "percent_of_modes": [0, 4, 11, 5, 4, 5, 5, 6, 4, 7, 6, 6, 4, 10, 9, 9, 4, 0]}, "mean_frequency_cm-1": 372, "mean_frequency_by_element_cm-1": {"Ba": 110, "Ni": 345, "O": 448}, "debye_temperature_of_the_mean_frequency_K": 714, "widest_gap_cm-1": 11, "branch_groups": [{"branches": 25, "range_cm-1": [0, 484], "kinetic_energy_percent": {"O": 49, "Ni": 27, "Ba": 24}}, {"branches": 14, "range_cm-1": [495, 690], "kinetic_energy_percent": {"O": 84, "Ni": 16}}], "zero_point_energy_meV_per_atom": 69.2, "vibrational_free_energy_meV_per_atom": {"50 K": 69, "100 K": 67, "200 K": 59, "298 K": 43, "600 K": -41, "1000 K": -207}, "vibrational_entropy_J_per_K_mol_atoms": {"50 K": 1.5, "100 K": 4.8, "200 K": 12.1, "298 K": 18.7, "600 K": 33.5, "1000 K": 45.6}, "isochoric_heat_capacity_J_per_K_mol_atoms": {"50 K": 3.0, "100 K": 7.1, "200 K": 14.3, "298 K": 18.6, "600 K": 23.0, "1000 K": 24.2}, "isochoric_specific_heat_at_298_K_J_per_g_K": 0.419, "mean_on_site_force_constant_N_per_m": {"Ba": 123, "Ni": 503, "O": 211}, "rms_displacement_along_one_axis_at_298_K_Å": {"Ba": 0.085, "Ni": 0.067, "O": 0.087}, "rms_displacement_along_one_axis_at_0_K_Å": {"Ba": 0.036, "Ni": 0.035, "O": 0.055}, "rms_displacement_by_axis_at_298_K_Å": {"Ba": {"a": 0.084, "b": 0.089, "c": 0.086}, "Ni": {"a": 0.075, "b": 0.063, "c": 0.063}, "O": {"a": 0.092, "b": 0.084, "c": 0.084}}}, "ground_state": {"method": "r²SCAN+U", "program": "dft", "energy_above_hull_meV_per_atom": 184, "magnetic_order": "none"}, "notes_on_the_results": {"notes": ["The zone's boundary is listed only where a wave doubles the cell. The softest mode there has 51% of its kinetic energy on Ni, 36% on O and 13% on Ba, and moves the atoms mostly along b."]}, "run_times": {"this_property": ["r²SCAN+U single point, 106 runs: from 16 s (13 atoms, 384 k-points) to 84 s (26 atoms, 192 k-points) on 16 vCPUs, summing to 82 min.", "r²SCAN+U DFPT permittivity and Born charges with their ground state (13 atoms, 144 k-points, 288-point k-mesh for the field's response in a reduced basis): 4.1 min on 16 vCPUs (AMD EPYC).", "phonopy, phonon spectrum and thermal properties from given force constants (13 atoms): 6 s on 4 vCPUs (AMD EPYC).", "phonopy, phonon density of states from given force constants (13 atoms): 3 s on 4 vCPUs (AMD EPYC).", "phonopy, phonon dispersion from given force constants (13 atoms): 2 s on 4 vCPUs (AMD EPYC).", "Together these used 23 vCPU-hours."]}}